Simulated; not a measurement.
{"formula": "TlPuO3", "space_group": "Fd-3m", "property": "effective masses", "method": {"name": "r²SCAN without spin–orbit coupling or phonons, as the bare bands' conductivity masses, averaged over each edge's carriers at 300 K", "program": "The DFT code and BoltzTraP2 26.3.1"}, "notes": ["The distance to the next band is the least at one k-point, among the states within 0.1 eV of the edge.", "A density-of-states mass is that of one band with both spins which would hold as many carriers.", "The moments are held in their order, which a real crystal may have lost at 300 K. Another order, even of nearly the same energy, can halve or double a heavy mass.", "In reality an actinide's 5f bands are much changed by spin–orbit coupling and by correlation, which are left out, so the figures for any edge that is made of them are only a rough guide.", "The remaining notes are on the crystal's structure and ground state.", "A partly filled 5f shell has several states in r²SCAN, and a calculation can end in one that is up to 0.1 eV per atom above the lowest, with another gap and another ranking of the magnetic orders.", "r²SCAN puts the filled 5f levels of plutonium too high and the empty ones too low, so the real gap may be much wider than r²SCAN's, as it was by 1.5 to 2 eV in our tests of three dioxides.", "With spin–orbit coupling a gap in r²SCAN is usually too narrow, so it needn't be nearer the real one than the gap without.", "r²SCAN can choose the wrong magnetic order, or give one to a crystal that really has none."], "caution": "Some of these results are doubtful; see the notes after them.", "values": {"electron_mass_mₑ": 0.56, "electron_density_of_states_mass_mₑ": 0.35, "effective_density_of_conduction_states_at_300_K_per_cm3": 5.3e+18, "conduction_bottom_at": "Γ", "distance_to_the_next_conduction_band_of_its_spin_eV": 0.23, "distance_to_the_conduction_bottom_of_the_other_spin_eV": 0.08, "hole_mass_mₑ": 5.5, "hole_density_of_states_mass_mₑ": 6.1, "effective_density_of_valence_states_at_300_K_per_cm3": 3.8e+20, "valence_top_at": "Γ", "distance_to_the_next_valence_band_of_its_spin_eV": 0.0, "distance_to_the_valence_top_of_the_other_spin_eV": 1.43}, "structure": {"origin_choice": 2, "cell": {"a": 11.259}, "sites": [["Tl", "16c", 0, 0, 0], ["Pu", "16d", 0.5, 0.5, 0.5], ["O", "48f", 0.4305, 0.125, 0.125]], "relaxed_in": "r²SCAN", "starting_structure": "a calculated one from the Alexandria database"}, "ground_state": {"method": "r²SCAN", "program": "dft", "energy_above_hull_meV_per_atom": 115, "magnetic_order": "ferromagnetic"}, "notes_on_the_results": {"notes": ["Spin–orbit coupling, which is left out, takes much of r²SCAN's gap, so the real masses may be far from these, and even several times lighter.", "Three bands of one spin meet at the valence top, to within 5 meV.", "The gap of these bands, 0.11 eV, is well under HSE06's, 1.59, so their edges may be other states than the real ones, or have other shapes.", "The remaining notes are on the crystal's structure and ground state.", "Another structure of this formula, one from the Materials Project in space group P4/mbm, lies 8 meV per atom below the crystal.", "The ground state's moments on plutonium are the spins alone, without the orbital moments that spin–orbit coupling brings. The real moments on plutonium, and their order, may be quite different, or they may vanish."], "on_the_method": {"known_error": "We have no test on magnets or on bands as narrow as its holes', whose masses depend strongly on the functional, and whose real carriers often hop as small polarons."}}, "run_times": {"this_property": ["r²SCAN single point with band energies, 5 runs (20 atoms, 128 k-points, spin-polarised): from 17 s (bands at 42 k-points) to 52 s (bands at 320 k-points) on 16 vCPUs (AMD EPYC), summing to 2.7 min.", "BoltzTraP2, band interpolation and Boltzmann transport (20 atoms, 11 bands, 112 irreducible k-points): 5 s on 4 vCPUs (Intel Xeon).", "Together these used 44 vCPU-minutes."]}}